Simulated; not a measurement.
{"material": "amorphous Sb₃₉Ge₂₅Te₃₆", "family": "selector and phase-change alloys", "design": {"base": "Ge", "second": "Sb", "second_percent": 39, "third": "Te", "third_percent": 36, "fourth": null, "fourth_percent": 0}, "nominal_atomic_percent": {"Ge": 25.0, "Sb": 39.0, "Te": 36.0}, "method": "One cell of this glass, which learned potentials quenched from the melt and DFT then relaxed. One cell's values scatter about the glass's. The melts were cooled under a load, which was chosen to bring six trial glasses near their measured densities. So fast a quench leaves more disorder than a real glass has, and the composition may really crystallise or unmix. VASP then calculated the cells in r²SCAN+rVV10 at one k-point, without spin. A cell counts as relaxed if no force is over 0.15 eV/Å. A learned potential proposes how the ions follow a strain or a field, and directions in which it slides are pinned. That can leave one cell's modulus a fifth too high. The moduli are Voigt's averages, an upper bound. Neighbours are counted within 0.4 Å of the sum of their covalent radii but not across four-membered rings, and their means are over the atoms. The mean bond length averages each kind of bond's median. The formation energy is from the elements' crystals and molecules, whose runs had their own cutoff and k-meshes, with no correction. The electrons' responses are plain r²SCAN's. The spectrum is of independent electrons on a finer mesh, with the empty bands raised by HSE06's shift. Tauc's line is fitted where α is 100,000 to 400,000 per cm. The index is at 1550 nm, from that spectrum alone. The index leaves out the defects' absorption, below the Tauc gap or under 0.25 eV in r²SCAN. A nearly gapless cell's index can be a fifth from the others'.", "check_against_measurements": {"summary": "Against measurements on chalcogenide films and glasses, this method's mean error, and its root-mean-square error in a change, were: density 3% low and 4% (32 cases, and 1 with no value); Young's modulus 14% low and 20% (32 cases); index 7% high and 11% (18 cases); dielectric constant κ 4% high and 24% (8 cases, and 2 with no value); Tauc gap 22% low and 29% (27 cases). Over amorphous materials of all sorts, they were 1% high and 2% for 50 bond lengths, and 1% high and 13% for 53 coordination numbers. Between like materials the Tauc gap did no better than predicting no change. There were too few cases to judge dielectric constant κ. No formation energy or thermal conductivity was compared.", "properties": {"density": {"bar": "met", "least_change_taken_as_resolved": "10%"}, "Young's modulus": {"bar": "missed, with an error in a change of 20%, against a bar of 13% and 44% for predicting no change", "least_change_taken_as_resolved": "22%"}, "refractive index": {"bar": "missed, with an error in a change of 11%, against a bar of 3.5% and 22% for predicting no change", "least_change_taken_as_resolved": "13%"}, "mean bond length": {"bar": "missed, with an error in a change of 2.7% among films, against a bar of 2% and 22% for predicting no change", "least_change_taken_as_resolved": "4%"}, "mean coordination number": {"bar": "missed, with an error in a change of 13% (15% among films), against a bar of 10% and 69% for predicting no change", "least_change_taken_as_resolved": "17%"}}, "failed": {"Tauc gap, between like materials": "an error in a change of 29%, against a bar of 9% and 24% for predicting no change"}}, "atoms_in_the_cell": {"Ge": 26, "Sb": 40, "Te": 37}, "density_g_per_cm3": 5.757, "youngs_modulus_gpa": 26.291, "mean_coordination": 2.893, "mean_bond_length_angstrom": 2.76, "formation_energy_ev_per_atom": 0.08, "refractive_index": 5.385, "tauc_gap_ev": 0.336, "bulk_modulus_gpa": 21.465, "shear_modulus_gpa": 10.144, "hse06_gap_between_levels_at_gamma_ev": 0.636, "failures": ["It gave no response to a field. The electrons didn't reach self-consistency."], "structure_from_the_learned_potential": {"cubic_cell_side_angstrom": 14.834, "positions_angstrom": {"Ge": [[1.066, 14.728, 5.989], [7.414, 14.415, 7.838], [8.028, 6.43, 4.632], [14.258, 4.023, 6.369], [10.298, 10.124, 11.037], [5.014, 5.764, 6.924], [4.882, 5.669, 2.51], [3.011, 6.776, 7.98], [5.357, 5.502, 11.05], [13.5, 4.604, 12.729], [11.733, 12.151, 11.142], [13.987, 8.453, 0.66], [3.578, 14.094, 6.141], [1.361, 5.595, 9.399], [2.707, 10.437, 7.733], [6.229, 11.768, 0.46], [12.354, 10.1, 14.509], [0.755, 13.238, 9.0], [3.487, 9.124, 1.082], [3.367, 8.532, 11.682], [1.376, 10.98, 9.778], [4.417, 11.684, 6.328], [11.058, 8.677, 12.879], [7.604, 3.999, 4.832], [5.17, 12.114, 9.74], [8.051, 13.317, 11.998]], "Sb": [[8.919, 7.726, 14.133], [14.62, 1.525, 9.201], [11.202, 5.389, 0.818], [10.478, 14.418, 11.765], [14.34, 9.187, 10.407], [1.781, 1.138, 14.14], [8.541, 2.752, 13.081], [14.021, 11.502, 2.049], [7.685, 10.809, 11.079], [2.349, 5.265, 14.729], [7.662, 13.893, 14.579], [2.184, 11.166, 3.383], [6.969, 10.85, 2.849], [10.788, 14.434, 3.22], [4.834, 7.725, 13.783], [4.647, 0.326, 14.051], [2.245, 3.065, 9.364], [4.658, 1.808, 1.734], [6.888, 9.753, 13.626], [5.178, 4.22, 0.227], [12.938, 12.847, 4.361], [1.094, 7.075, 11.64], [9.959, 11.838, 14.478], [11.39, 4.469, 3.547], [13.817, 11.587, 12.734], [11.043, 14.422, 0.076], [3.685, 12.632, 0.305], [3.716, 13.658, 3.011], [9.518, 4.383, 10.874], [9.849, 11.314, 2.427], [12.89, 1.666, 3.342], [1.917, 2.856, 1.678], [10.607, 6.977, 4.83], [8.15, 4.629, 0.488], [10.254, 11.644, 7.502], [13.646, 5.633, 8.51], [8.411, 2.32, 8.955], [10.862, 0.771, 9.124], [9.629, 2.961, 6.403], [13.675, 8.454, 7.688]], "Te": [[6.542, 13.492, 3.613], [14.163, 5.811, 0.374], [11.929, 6.599, 11.555], [1.277, 9.516, 14.447], [1.843, 3.389, 12.508], [13.971, 8.837, 3.218], [6.808, 11.666, 7.375], [5.559, 4.011, 8.744], [6.866, 7.574, 6.659], [0.297, 14.577, 11.288], [9.71, 14.392, 6.045], [1.904, 3.157, 6.447], [5.642, 0.897, 6.299], [6.924, 7.303, 2.425], [6.19, 14.507, 10.583], [8.265, 2.719, 2.64], [10.414, 5.544, 7.327], [13.761, 13.784, 14.643], [11.759, 3.031, 14.238], [11.463, 10.517, 5.255], [0.617, 0.095, 3.278], [14.143, 5.141, 4.029], [4.45, 9.804, 4.529], [12.695, 12.46, 8.723], [7.81, 6.613, 11.037], [2.622, 6.976, 2.55], [4.915, 4.18, 4.748], [12.812, 1.778, 6.182], [0.907, 11.851, 5.942], [10.259, 8.556, 1.801], [10.547, 8.923, 8.742], [3.304, 14.08, 8.804], [12.433, 2.901, 10.301], [3.042, 11.176, 11.782], [1.624, 8.353, 6.419], [5.772, 3.068, 12.246], [4.575, 8.486, 9.283]]}}, "structure_relaxed_by_dft": {"cubic_cell_side_angstrom": 14.905, "positions_angstrom": {"Ge": [[1.06, 14.614, 6.012], [7.277, 14.593, 7.978], [8.084, 6.495, 4.583], [14.421, 4.067, 6.339], [10.331, 10.167, 11.143], [5.06, 5.93, 6.904], [4.904, 5.882, 2.516], [3.012, 6.849, 7.961], [5.312, 5.544, 11.134], [13.652, 4.59, 12.553], [11.76, 12.235, 11.171], [14.05, 8.646, 0.728], [3.618, 14.124, 6.162], [1.416, 5.648, 9.446], [2.638, 10.555, 7.655], [6.402, 11.774, 0.608], [12.387, 10.156, 14.48], [0.665, 13.363, 9.024], [3.483, 9.22, 0.971], [3.416, 8.606, 11.651], [1.299, 11.043, 9.746], [4.498, 11.719, 6.348], [11.107, 8.674, 12.94], [7.59, 4.069, 4.765], [5.089, 12.067, 9.816], [7.993, 13.306, 12.068]], "Sb": [[8.983, 7.722, 14.228], [14.659, 1.617, 9.258], [11.444, 5.323, 0.734], [10.372, 14.477, 11.601], [14.393, 9.175, 10.455], [1.913, 1.022, 14.479], [8.413, 2.6, 13.066], [13.442, 11.633, 2.21], [7.691, 10.774, 11.168], [2.334, 5.107, 14.821], [7.789, 13.875, 14.705], [2.426, 11.22, 3.287], [7.276, 10.994, 3.037], [10.822, 14.697, 3.197], [4.874, 7.812, 13.774], [4.833, 0.411, 14.303], [2.26, 3.086, 9.39], [4.877, 1.963, 1.892], [6.99, 9.765, 13.757], [5.214, 4.329, 0.279], [12.699, 12.992, 4.673], [1.147, 7.12, 11.691], [10.048, 11.863, 14.424], [11.547, 4.484, 3.52], [13.857, 11.715, 12.791], [11.001, 14.517, 0.081], [3.885, 12.719, 0.323], [3.868, 13.748, 3.029], [9.517, 4.335, 10.933], [10.233, 11.345, 2.302], [13.189, 1.61, 3.272], [2.047, 2.889, 1.82], [10.698, 6.939, 4.8], [8.235, 4.568, 0.368], [10.176, 11.459, 7.827], [13.797, 5.624, 8.504], [8.403, 2.276, 8.996], [10.799, 0.612, 8.897], [9.521, 2.94, 6.408], [13.788, 8.454, 7.728]], "Te": [[6.686, 13.645, 3.677], [14.197, 6.064, 0.35], [11.875, 6.567, 11.615], [1.243, 9.641, 14.471], [1.789, 3.187, 12.721], [13.92, 9.06, 3.307], [6.821, 11.732, 7.478], [5.641, 4.217, 8.728], [6.977, 7.703, 6.601], [0.367, 14.722, 11.31], [9.699, 14.374, 6.499], [2.015, 3.255, 6.51], [5.551, 0.986, 6.305], [6.984, 7.471, 2.411], [5.935, 14.41, 10.876], [8.291, 2.725, 2.554], [10.545, 5.424, 7.252], [13.757, 13.945, 14.595], [12.174, 2.986, 14.253], [11.239, 10.656, 5.38], [0.578, 14.758, 3.276], [14.263, 5.235, 4.006], [4.598, 9.868, 4.477], [12.758, 12.382, 8.748], [7.798, 6.59, 11.227], [2.608, 7.143, 2.514], [4.908, 4.305, 4.726], [13.027, 1.784, 6.093], [0.887, 11.84, 5.81], [10.294, 8.529, 1.837], [10.613, 8.802, 8.936], [3.265, 14.127, 8.835], [12.56, 2.901, 10.598], [2.926, 11.215, 11.805], [1.583, 8.414, 6.388], [5.7, 3.034, 12.268], [4.572, 8.562, 9.257]]}}, "run_times": ["melt and quench on a learned NEP in LAMMPS, and an anneal on PET-MAD-S 1.6, 6 runs (97 to 103 atoms): 1,020 to 1,228 s each on 4 vCPUs (AMD EPYC).", "r²SCAN+rVV10 relaxation in VASP, 6 runs (97 to 103 atoms): 525 to 1,357 s each on 16 vCPUs (AMD EPYC, Intel Xeon).", "r²SCAN response to a field in VASP (97 atoms): 3,143 s on 16 vCPUs (AMD EPYC).", "r²SCAN+rVV10 force constants in VASP (97 atoms): 714 s on 16 vCPUs (AMD EPYC).", "r²SCAN+rVV10 elastic constants in VASP, 6 runs (97 to 103 atoms): 773 to 1,426 s each on 16 vCPUs (AMD EPYC, Intel Xeon).", "HSE06 levels in VASP, 4 runs (97 to 103 atoms): 175 to 252 s each on 16 vCPUs (AMD EPYC, Intel Xeon).", "r²SCAN optical spectrum in VASP, 4 runs (97 to 103 atoms): 556 to 2,231 s each on 16 vCPUs (AMD EPYC).", "r²SCAN response to a field in VASP, with no result, 3 runs: 76 to 10,294 s each on 16 vCPUs (AMD EPYC, Intel Xeon)."]}